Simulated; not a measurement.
{"formula": "C36H16F10O2", "space_group": "P-1", "property": "band gap", "method": {"name": "HSE06, without phonons or spin–orbit coupling, but for the values that name the coupling", "program": "dft", "known_error": ""}, "notes": ["Coordinates of k are in the reciprocal axes of the conventional cell."], "values": {"band_gap_eV": 2.42, "gap_type": "direct", "valence_top_at": "zone-boundary point k = (0.5, 0, 0)", "conduction_bottom_at": "zone-boundary point k = (0.5, 0, 0)", "least_direct_gap_eV": 2.42, "band_gap_with_spin_orbit_eV": 2.42}, "structure": {"cell": {"a": 4.834, "b": 9.388, "c": 14.427, "alpha": 99.19, "beta": 98.59, "gamma": 97.25}, "sites": [["C", "2i", 0.0236, 0.3549, 0.3646], ["C", "2i", 0.0265, 0.1791, 0.786], ["C", "2i", 0.0591, 0.7704, 0.5989], ["C", "2i", 0.1288, 0.6231, 0.7199], ["C", "2i", 0.132, 0.0186, 0.8966], ["C", "2i", 0.1101, 0.0769, 0.1465], ["C", "2i", 0.1428, 0.2296, 0.4915], ["C", "2i", 0.2152, 0.9174, 0.257], ["C", "2i", 0.2057, 0.1485, 0.8637], ["C", "2i", 0.2722, 0.4417, 0.4281], ["C", "2i", 0.2909, 0.0482, 0.2249], ["C", "2i", 0.2907, 0.8716, 0.6429], ["C", "2i", 0.3473, 0.3695, 0.5039], ["C", "2i", 0.3642, 0.7244, 0.7646], ["C", "2i", 0.4269, 0.5752, 0.4233], ["C", "2i", 0.4686, 0.2431, 0.9123], ["C", "2i", 0.4532, 0.8486, 0.7274], ["C", "2i", 0.4509, 0.6099, 0.1212], ["H", "2i", 0.0659, 0.5297, 0.7517], ["H", "2i", 0.0748, 0.2776, 0.7579], ["H", "2i", 0.1538, 0.1766, 0.119], ["H", "2i", 0.2691, 0.9919, 0.9557], ["H", "2i", 0.3458, 0.8899, 0.3173], ["H", "2i", 0.346, 0.9656, 0.6111], ["H", "2i", 0.3714, 0.6334, 0.3661], ["H", "2i", 0.4769, 0.7071, 0.8315], ["O", "2i", 0.3737, 0.782, 0.0205], ["F", "2i", -0.0097, 0.7751, 0.4308], ["F", "2i", 0.1937, 0.5444, 0.0793], ["F", "2i", 0.2774, 0.1086, 0.486], ["F", "2i", 0.3643, 0.4812, 0.9001], ["F", "2i", 0.4571, 0.626, 0.2165]], "relaxed_in": "r²SCAN+rVV10", "starting_structure": "a measured one from the Crystallography Open Database"}, "ground_state": {"method": "r²SCAN+rVV10", "program": "dft", "energy_above_hull_meV_per_atom": 266, "band_gap_eV": 1.87, "magnetic_order": "none"}, "notes_on_the_results": {"notes": ["The valence bands are as high at the zone-boundary point k = (0.5, −0.5, 0), to within 0.01 eV.", "Spin–orbit coupling doesn't change the gap in r²SCAN on this structure, and so is taken not to change HSE06's.", "The remaining notes are on the crystal's structure and ground state.", "Its volume ends 7% smaller than in the measured structure from which it began. The calculation leaves out thermal and zero-point expansion."]}, "run_times": {"this_property": ["HSE06 single point with band energies (64 atoms, 20 k-points, bands at 7 k-points): 45 s on 32 vCPUs (Intel Xeon).", "r²SCAN single point, 2 runs (64 atoms): 14 s (20 k-points) and 25 s (72 k-points) on 16 vCPUs.", "r²SCAN single point with band energies, 2 runs (64 atoms, 20 k-points): 15 s (bands at 22 k-points) and 34 s (bands at 53 k-points) on 16 vCPUs (Intel Xeon).", "r²SCAN+SOC single point with band energies (64 atoms, 20 k-points, with a search for the band edges over many further k-points): 40 s on 16 vCPUs (Intel Xeon).", "Together these used 58 vCPU-minutes.", "Of these, the runs added for a study of the band edges with spin–orbit coupling (methods run: r²SCAN, r²SCAN+SOC) used 34 vCPU-minutes.", "A calculation may also rest on runs that weren't added for it."]}}